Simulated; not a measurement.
{"formula": "Li6MgBr8", "space_group": "Fm-3m", "property": "large polarons", "method": {"name": "r²SCAN, by Fröhlich's model and Feynman's solution of it, from the band masses, the Born charges and the vibrations at Γ", "program": "dft", "known_error": "In our tests on six simple semiconductors and halides, the electrons' coupling lay within 20% of the value that follows from measurements in five (listed by Devreese, arXiv:cond-mat/0004497) and was half of it in CuCl (whose measured phonon we took from memory), and holes, edges of d or f bands and compounds of Pb, Bi or Po weren't tested."}, "notes": ["Spin–orbit coupling is left out. Where an edge is made of the levels of Br, other than s levels, it can change that carrier's mass severalfold, and the other values change with the mass.", "Masses are in electron masses, at the polar phonons' energy from each band edge, and α is the Fröhlich coupling. The model leaves out short-range forces, which can trap a carrier whatever its α.", "The remaining notes are on the crystal's structure and ground state.", "The gap of a halide in r²SCAN is typically 25 to 35% too narrow, by our tests."], "structure": {"cell": {"a": 10.98}, "sites": [["Li", "24d", 0, 0.25, 0.25], ["Mg", "4a", 0, 0, 0], ["Br", "8c", 0.25, 0.25, 0.25], ["Br", "24e", 0.2433, 0, 0]], "relaxed_in": "r²SCAN", "starting_structure": "a calculated one from the Materials Project"}, "values": {"electron_frohlich_coupling": 2.54, "electron_polaron_binding_meV": 104, "electron_polaron_mass_m_e": 0.59, "hole_frohlich_coupling": 6.94, "hole_polaron_binding_meV": null, "hole_polaron_mass_m_e": null, "mean_longitudinal_polar_phonon_meV": 39}, "ground_state": {"method": "r²SCAN", "program": "dft", "energy_above_hull_meV_per_atom": 4, "magnetic_order": "none"}, "notes_on_the_results": {"notes": ["ε∞ is 3.18 and ε₀ is 12.1, and 1/ε∞ − 1/ε₀, as a mean over directions, is 0.232. The longitudinal polar modes that screen most lie at about 41 meV.", "Electrons, at Γ: the conductivity mass is 0.35, and α uses ⟨√m⟩² = 0.35. Summed over the polar modes, α is 2.54, and with a mean phonon of 39 meV the length √(ħ/2mω) is 16.7 Å. The polaron is bound by 104 meV, and its mass is 0.59.", "Holes, at Γ: the conductivity mass is 1.7, and α uses ⟨√m⟩² = 2.6, over 3 bands. Summed over the polar modes, α is 6.94, and with a mean phonon of 39 meV the length √(ħ/2mω) is 6.1 Å. The polaron is bound by 317 meV, and its mass is 23. The bands' mixing, which is left out, would make the polaron heavier. By direction and band, the masses run from about 0.37 to 31 or more, so one mass stands for them only roughly. The polaron's binding and mass count as no value, since so strongly coupled a carrier may well trap itself and hop, which a large polaron's model doesn't describe. Many carriers would lie further from the edge than the band was followed, so the conductivity mass and the polaron's mass are rough.", "Each band within 0.12 eV of an edge is calculated out to 0.4 Å⁻¹ from it, and interpolated smoothly between the calculated directions. The conductivity mass is from the carriers' mean squared speed in those bands, by Boltzmann's weights. Their kT is set to two fifths of the phonons' energy, so that a parabolic band's current would be carried at that energy.", "For the coupling and the range of masses, a band is taken as a parabola in each direction, which understates α and the polaron's mass where it flattens further out. Where it doesn't reach the phonons' energy, the parabola is fitted where it comes nearest to that, and is rough. In the coupling, a split-off band counts by its Boltzmann factor at 300 K, or is left out if it's over 0.04 eV away and flat in some direction. A polaron's mass is the conductivity mass times the factor that Feynman's whole solution gives for the ellipsoid that best fits its band."]}, "run_times": {"this_property": ["r²SCAN DFPT Γ-point phonons, permittivity and Born charges with their ground state (15 atoms, 3×3×3 k-mesh, further k-points of its own for the field's response): 71 s on 4 vCPUs (Intel Xeon Platinum 8259CL).", "r²SCAN single point with band energies (15 atoms, 3×3×3 k-mesh, bands at 49 k-points): 8 s on 16 vCPUs (Intel Xeon).", "Together these used 6.9 vCPU-minutes."]}}